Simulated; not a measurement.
{"formula": "Mg2ScUO6", "space_group": "R3", "property": "relaxed structure and formation energy", "method": {"name": "r²SCAN+U (U = 1 eV on uranium)", "program": "dft", "known_error": "On oxides and halides of Ce and uranium in our tests, it missed measured formation enthalpies by 0.04 eV per atom on average."}, "notes": ["A learned potential took the relaxation's first steps, and DFT finished it. No distortion of lower symmetry was looked for, except any that an order of spins or orbitals brings, so the crystal may be unstable against one.", "The values with spin–orbit coupling rest on a further run, with no atom moved and the spins started along c. All the others leave it out.", "The hull is built from a list of measured and predicted phases of these elements, in the same method. Most of those were relaxed by a learned potential and then loosely by DFT, which in a few left the potential's cell as it was.", "The energies of the metals with a U, and of O₂, F₂ and Cl₂, each have a shift that is fitted to measured formation enthalpies.", "A label such as Mg1 counts that element's sites, in the structure's order.", "Our list of phases has no other structure of this formula, so none was compared.", "The moments on uranium are the spins alone, without the orbital moment, which opposes the spin and is usually as large or larger. The real moments on uranium, and their order, may be quite different, or they may vanish.", "Uranium has no stable isotope, so this crystal is radioactive.", "The formation energy isn't corrected for spin–orbit coupling.", "In our tests on UO₂, CeO₂ and CeF₃, the gap in r²SCAN+U was about 1 to 3 eV too narrow (against the measured gaps in Chen and Kaltsoyannis, J. Phys. Chem. C 126, 11426, 2022; Lukens et al., Chemical Science, 2023; and Itoh et al., Journal of Luminescence, 2009).", "With spin–orbit coupling a gap in r²SCAN+U is usually too narrow, so it needn't be nearer the real one than the gap without.", "r²SCAN+U can choose the wrong magnetic order, or give one to a crystal that really has none."], "caution": "Some of these results are doubtful; see the notes after them.", "structure": {"cell": {"a": 5.358, "c": 14.339}, "sites": [["Mg", "3a", 0, 0, 0], ["Mg", "3a", 0, 0, 0.498], ["Sc", "3a", 0, 0, 0.2084], ["U", "3a", 0, 0, 0.7078], ["O", "9b", 0.0102, 0.3026, 0.1065], ["O", "9b", 0.0296, 0.6648, 0.2729]], "relaxed_in": "r²SCAN+U (U = 1 eV on uranium)", "before_relaxation": {"source": "a calculated one from the Alexandria database", "space_group": "R3", "cell": {"a": 5.401, "c": 14.489}, "sites": [["Mg", "3a", 0, 0, 0], ["Mg", "3a", 0, 0, 0.497], ["Sc", "3a", 0, 0, 0.2083], ["U", "3a", 0, 0, 0.7066], ["O", "9b", 0.0054, 0.3015, 0.1069], ["O", "9b", 0.031, 0.6676, 0.2735]]}}, "values": {"formation_energy_eV_per_atom": -3.397, "energy_above_hull_meV_per_atom": 37, "band_gap_eV": 2.69, "gap_is_direct": true, "least_direct_gap_eV": 2.69, "density_g_per_cm3": 5.98, "volume_Å3_per_atom": 11.88, "magnetic_order": "ferromagnetic", "kind_of_order_is_decided_in_this_method": false, "net_moment_μB_per_formula_unit": 1.0, "band_gap_with_spin_orbit_eV": 2.39, "dimensions_of_bonding": 3, "is_polar": true, "nearest_neighbours_Å": {"Mg–O": 2.03, "Sc–O": 2.1, "U–O": 2.14}, "neighbours": {"Mg1": "6 O (3 at 2.06 and 3 at 2.21 Å) [MgO₆ octahedron, angles 77 to 104°]", "Mg2": "6 O (3 at 2.03 and 3 at 2.24 Å) [MgO₆ octahedron, uneven bonds, angles 77 to 104°]", "Sc": "6 O (3 at 2.10 and 3 at 2.16 Å) [ScO₆ octahedron, angles 79 to 102°]", "U": "6 O (3 at 2.14 and 3 at 2.18 Å) [UO₆ octahedron, angles 80 to 102°]", "O1": "2 Mg at 2.03 and 2.21 Å, 1 U at 2.14 Å and 1 Sc at 2.16 Å", "O2": "2 Mg at 2.06 and 2.24 Å, 1 Sc at 2.10 Å and 1 U at 2.18 Å"}, "shortest_distances_of_other_pairs_Å": {"Mg–Sc": 2.99, "Mg–U": 3.01, "Mg–Mg": 3.89, "Sc–U": 3.9}, "lowest_mixture_of_other_formulas": [{"formula": "ScUO4", "space_group": "P2_1/c", "share_of_atoms": 0.6, "formation_energy_eV_per_atom": -3.692, "structure_is_from": "our own calculations"}, {"formula": "MgO", "space_group": "Fm-3m", "share_of_atoms": 0.4, "formation_energy_eV_per_atom": -3.047, "structure_is_from": "the Materials Project"}], "energy_above_that_mixture_meV_per_atom": 37}, "notes_on_the_results": {"notes": ["Through its 6 O, Mg1 shares a face with 1 Sc, edges with 3 U, and corners with 6 Mg (Mg–O–Mg 132 to 133°) and 3 Sc. Through its 6 O, Mg2 shares a face with 1 U, edges with 3 Sc, and corners with 6 Mg (Mg–O–Mg 132 to 133°) and 3 U. Through its 6 O, Sc shares a face with 1 Mg, edges with 3 Mg, and corners with 3 Mg and 6 U. Through its 6 O, U shares a face with 1 Mg, edges with 3 Mg, and corners with 3 Mg and 6 Sc.", "The formation energy is relative to hcp Mg, hcp Sc (ferromagnetic in r²SCAN, unlike the real metal; the moments lower that metal by about 40 meV per Sc atom), uranium's fitted energy and O₂'s fitted energy.", "The magnetic order is undecided, since the lowest states are too close to rank with confidence.", "The gap depends on the order: in r²SCAN+U and on the same k-points, another state, with opposed spins and no net moment, has a gap that is 0.09 eV wider.", "Occupations of the f shells' natural orbitals, out of 1 for each spin, with U = 1 eV on uranium: U, majority 1.00, 0.23, 0.22 × 2, 0.08 × 3 and minority 0.17 × 3, 0.08 × 3, 0.01. These 5f orbitals are found without spin–orbit coupling, which would mix them, so the real states are combinations of them.", "The electrons with a U may settle in several states, and this is the lowest that a search found in this cell.", "The band gap is direct, at a point near k = (0.58, −0.12, 0.08). Both edges of the gap belong to the majority spin. The valence bands are as high at a point near k = (0.67, −0.34, 0.22), to within 0.01 eV. Here k is in the reciprocal axes of the conventional cell."]}, "run_times": {"relaxation_and_ground_state": ["The learned potential PET-OMat, first guess at the structure, which DFT may not use (10 atoms): 15 s on 4 vCPUs (AMD EPYC).", "r²SCAN+U single point, 8 runs: from 8 s (10 atoms, 4×4×4 k-mesh, light settings) to 69 s (10 atoms, 7×7×7 k-mesh, spin-polarised) on 4 vCPUs (Intel Xeon), summing to 3.4 min.", "r²SCAN+U single point, 4 runs (spin-polarised): from 15 s (20 atoms, 32 k-points, light settings) to 59 s (20 atoms, 196 k-points) on 16 vCPUs (Intel Xeon), summing to 2.0 min.", "r²SCAN+U search for the lowest filling of the orbitals, 2 runs (10 atoms, 25 k-points, spin-polarised, light settings): 10 to 15 s each on 4 vCPUs (Intel Xeon).", "r²SCAN+U relaxation (10 atoms, 98 k-points, spin-polarised, 8 steps): 40 s on 16 vCPUs (Intel Xeon).", "r²SCAN+U single point with band energies, 3 runs (10 atoms, 392 k-points, spin-polarised): from 13 s (bands at 39 k-points) to 31 s (bands at 94 k-points) on 16 vCPUs, summing to 67 s.", "r²SCAN+U single point with band energies (10 atoms, 4×4×4 k-mesh, bands at 19 k-points, spin-polarised): 31 s on 4 vCPUs (Intel Xeon).", "r²SCAN+U+SOC single point with band energies, 2 runs (10 atoms, 4×4×4 k-mesh): 35 s (bands at 19 k-points) and 3.0 min (with a search for the band edges over many further k-points) on 16 vCPUs (Intel Xeon).", "Together these used 2.3 vCPU-hours."]}}